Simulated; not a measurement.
{"formula": "C14H13CuN3OS", "space_group": "P-1", "property": "magnetic ground state among collinear orders", "method": {"name": "r²SCAN+rVV10", "program": "dft", "known_error": "On insulators without a U in our tests, it told rightly whether a magnet has a net moment or is an antiferromagnet in 124 of 135, missed measured ordered moments by 0.4 μB on average, and gave an order to 9 of 22 that really have none. Its competing phases and elements may have used any of our builds. Put on one zero, their energies agreed within 0.13 meV per atom in nine of ten, but about one magnetic run in fifty ended in another state."}, "notes": ["The moments are spins alone, and a site's is that within a sphere whose radius is about 0.4 of its atom's shortest bond.", "A label such as N2 counts that element's sites, in the structure's order.", "r²SCAN binds monovalent Cu in oxides too weakly against divalent Cu and the metal, by about 0.1 eV for each Cu atom in our test against measurement. So it makes Cu₂O unstable against CuO and Cu, though the real one is stable.", "Without a U, the gap in r²SCAN+rVV10 of a compound with moments on an open d shell can be several times too narrow."], "caution": "Some of these results are doubtful; see the notes after them.", "values": {"magnetic_order": "ferromagnetic", "kind_of_order_is_decided_in_this_method": false, "net_moment_μB_per_formula_unit": 1.0, "magnetisation_T": 0.036, "site_moments_μB": {"N2": 0.06, "N3": 0.04, "Cu": 0.63, "O": 0.07}, "list_of_orders": [{"order": "spins opposed in none of the Cu–Cu pairs at 3.13 Å, all at 7.27 Å, none at 7.67 Å and all at 7.87 Å", "energy_meV_per_magnetic_atom": -0.2}, {"order": "spins opposed in none of the Cu–Cu pairs at 3.13 Å, all at 7.27 Å, none at 7.67 Å and none at 7.87 Å", "energy_meV_per_magnetic_atom": -0.1}, {"order": "spins opposed in none of the Cu–Cu pairs at 3.13 Å, all at 7.27 Å, all at 7.67 Å and none at 7.87 Å", "energy_meV_per_magnetic_atom": -0.1}, {"order": "spins opposed in none of the Cu–Cu pairs at 3.13 Å, none at 7.27 Å, all at 7.67 Å and none at 7.87 Å", "energy_meV_per_magnetic_atom": -0.1}, {"order": "parallel spins", "energy_meV_per_magnetic_atom": 0}, {"order": "spins opposed in all of the Cu–Cu pairs at 3.13 Å, all at 7.27 Å, none at 7.67 Å and all at 7.87 Å", "energy_meV_per_magnetic_atom": 0.3}]}, "structure": {"cell": {"a": 7.666, "b": 8.191, "c": 10.42, "alpha": 92.48, "beta": 97.89, "gamma": 90.14}, "sites": [["N", "2i", 0.1127, 0.1746, 0.0093], ["N", "2i", 0.2205, 0.972, 0.2807], ["N", "2i", 0.2609, 0.8212, 0.0551], ["H", "2i", 0.0092, 0.529, 0.8288], ["H", "2i", 0.251, 0.5065, 0.3382], ["H", "2i", 0.2634, 0.6965, 0.0561], ["H", "2i", 0.2469, 0.854, 0.9606], ["H", "2i", 0.2881, 0.3901, 0.7948], ["H", "2i", 0.3067, 0.2191, 0.6021], ["H", "2i", 0.3123, 0.0893, 0.4518], ["H", "2i", 0.3873, 0.8012, 0.7385], ["H", "2i", 0.3941, 0.6266, 0.5415], ["H", "2i", 0.3879, 0.7728, 0.3067], ["H", "2i", 0.4365, 1.0167, 0.1012], ["H", "2i", 0.4964, 0.9663, 0.3346], ["H", "2i", 0.4608, 0.1762, 0.8825], ["Cu", "2i", 0.0527, 0.9177, 0.1324], ["C", "2i", 0.0155, 0.4516, 0.7425], ["C", "2i", 0.0354, 0.25, 0.5159], ["C", "2i", 0.0386, 0.1475, 0.3997], ["C", "2i", 0.1169, 0.8731, 0.6913], ["C", "2i", 0.1232, 0.6693, 0.4629], ["C", "2i", 0.1292, 0.5687, 0.3506], ["C", "2i", 0.1725, 0.3732, 0.7225], ["C", "2i", 0.1822, 0.2762, 0.6124], ["C", "2i", 0.1975, 0.0681, 0.3787], ["C", "2i", 0.2233, 0.271, 0.0504], ["C", "2i", 0.2724, 0.7894, 0.6654], ["C", "2i", 0.2747, 0.6916, 0.5568], ["C", "2i", 0.3913, 0.8979, 0.2732], ["C", "2i", 0.4209, 0.8925, 0.132], ["O", "2i", 0.1306, 0.9618, 0.7985], ["S", "2i", 0.38, 0.3969, 0.1064]], "relaxed_in": "r²SCAN+rVV10", "starting_structure": "a measured one from the Crystallography Open Database"}, "ground_state": {"method": "r²SCAN+rVV10", "program": "dft", "energy_above_hull_meV_per_atom": 199}, "notes_on_the_results": {"notes": ["By their coarse meshes of k-points, the list's energies can be several meV off.", "The lowest orders that were compared lie within 1 meV per magnetic atom of each other, so in this method the crystal would order only below about 10 K, if at all, unless other pairs of spins couple more strongly.", "The magnetic order is undecided, since the lowest states are too close to rank with confidence. One of them has opposed spins and no net moment, and the values are for another.", "No state is clearly lower than this one, of those found from 17 collinear starts. The list's distances and energies, per Cu, are from rougher runs with fewer k-points, on the structure relaxed from parallel spins. With the full k-points, and relaxed only where that promised a gain, the best other state lies 0.2 meV per Cu lower. That is so slight that parallel spins are shown by convention. The gap depends on the order: in r²SCAN+rVV10 and on the same k-points, another state, with opposed spins and no net moment, has a gap that is 0.07 eV wider. The list leaves out further states, from −0.1 up."]}}